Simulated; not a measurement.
{"formula": "Cu7Ag", "space_group": "Pmmm", "property": "Bader charges", "method": {"name": "r²SCAN, with Bader's analysis of the density", "program": "our DFT code", "known_error": "In our tests on over 100 crystals, our DFT code's and VASP's mean charges of an element differed by 0.01 e in the median, and by about 0.3 e at most, in perchlorates, where our DFT code's match a calculation with all the electrons."}, "notes": ["A Bader charge is not an oxidation state: in a salt it's usually smaller, and in an alloy it also counts how the atoms share the space.", "Our own script averages the atoms' charges, and gives any maximum of the density on a bond between two like atoms of a non-metal or metalloid to those atoms.", "Electrons between the atoms, as in an electride, count as an atom's unless the density has a maximum there."], "values": {"mean_charges_e": {"Cu": 0.02, "Ag": -0.13}, "mean_basin_volumes_Å3": {"Cu": 11.8, "Ag": 15.2}}, "structure": {"cell": {"a": 2.625, "b": 5.227, "c": 7.122}, "sites": [["Cu", "1a", 0, 0, 0], ["Cu", "1c", 0, 0, 0.5], ["Cu", "1e", 0, 0.5, 0], ["Cu", "4v", 0.5, 0.2411, 0.2376], ["Ag", "1g", 0, 0.5, 0.5]], "relaxed_in": "r²SCAN", "starting_structure": "a calculated one from the Open Quantum Materials Database"}, "ground_state": {"method": "r²SCAN", "program": "our DFT code", "energy_above_hull_meV_per_atom": 60, "magnetic_order": "none"}, "notes_on_the_results": {"notes": ["The remaining notes are on the crystal's structure and ground state.", "Another structure of this formula, one from OQMD in space group Pmmm too but with its atoms arranged differently, lies 9 meV per atom below the crystal."]}, "run_times": {"this_property": ["Our DFT code, r²SCAN single point with Bader charges (8 atoms, 910 k-points): 40 s on 4 vCPUs (AMD EPYC)."]}}